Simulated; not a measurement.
{"formula": "KNa2InCl4", "space_group": "P2/m", "property": "orbital make-up of the electronic states", "method": {"name": "r²SCAN+rVV10, with Löwdin's projections of the states", "program": "our DFT code", "known_error": "In our tests on 61 crystals, our DFT code and VASP agreed within 0.05 eV on a centre and 1 point on a share nine times in ten, but another choice of orbitals often changes a share by 10 to 60% of itself, and typically moves a centre by 0.1 eV, or by 0.3 for an early metal's d and 0.7 for a metal's p."}, "notes": ["Our DFT code projects the states on free atoms' orbitals, made orthogonal by Löwdin's method, and our own script averages over energy, so counts and shares are approximate.", "A shell's centre is the mean energy of the middle 80% of its filled states, over all its element's atoms, and its marks are the means around their 10% and 90% points. Its count includes its share of the bonds, so a formally empty shell has one too.", "Energies are from the valence-band top, and states are counted down to −17 eV. A shell may have gaps between its marks, so its centre is a mean and needn't be a level. Weight in a distant band can pull a mark far out, and the centre too.", "The shares of the highest filled and the lowest empty state are means over any states that are degenerate with them. Those within 0.3 eV can differ, since a flatter band nearby can outweigh that state.", "The rest of the states lies in shells that aren't named, such as most elements' outer s, or in no orbital, as between the atoms. Most metals' empty p shells aren't projected on, so their neighbours' counts and shares take in part of that weight.", "These states are calculated without spin–orbit coupling, which would split In 5p.", "The remaining notes are on the crystal's structure and ground state.", "The gap of a halide in r²SCAN+rVV10 is typically 25 to 35% too narrow, by our tests."], "structure": {"cell": {"a": 7.133, "b": 4.109, "c": 7.47, "beta": 108.42}, "sites": [["K", "1a", 0, 0, 0], ["Na", "1f", 0, 0.5, 0.5], ["Na", "1g", 0.5, 0, 0.5], ["In", "1e", 0.5, 0.5, 0], ["Cl", "2m", 0.2347, 0, 0.7135], ["Cl", "2n", 0.258, 0.5, 0.2814]], "relaxed_in": "r²SCAN+rVV10", "starting_structure": "a calculated one from the Alexandria database"}, "values": {"filled_shells": {"K 3p": {"electrons_per_atom": 6.0, "centre_eV": -12.82, "lower_mark_eV": -12.9, "upper_mark_eV": -12.7}, "In 5s": {"electrons_per_atom": 1.9, "centre_eV": -2.13, "lower_mark_eV": -4.5, "upper_mark_eV": -0.1}, "In 5p": {"electrons_per_atom": 0.8, "centre_eV": null, "lower_mark_eV": null, "upper_mark_eV": -2.4}, "Cl 3p": {"electrons_per_atom": 5.7, "centre_eV": -2.54, "lower_mark_eV": -3.4, "upper_mark_eV": -1.8}}, "shares_within_0.3_eV_of_the_valence_band_top_percent": {"In 5s": 49, "Cl 3p": 48, "the rest": 3}, "shares_within_0.3_eV_of_the_conduction_band_bottom_percent": {"In 5p": 75, "Cl 3p": 14, "In 5s": 1, "the rest": 11}, "shares_of_the_highest_filled_state_percent": {"In 5s": 53, "Cl 3p": 46, "the rest": 1}, "shares_of_the_lowest_empty_state_percent": {"In 5p": 78, "Cl 3p": 12, "the rest": 10}}, "ground_state": {"method": "r²SCAN+rVV10", "program": "our DFT code", "energy_above_hull_meV_per_atom": 57, "magnetic_order": "none"}, "notes_on_the_results": {"notes": ["Part of In 5p lies far down, among the s bands, which pull its lower mark down to −14.7 eV, and can pull its centre too, which comes out at −4.90 eV, so neither is given as a value.", "The highest energy at which K 3p holds most of the states is −12.68 eV, and the next band begins 7.95 eV above that."]}, "run_times": {"this_property": ["Our DFT code, r²SCAN+rVV10 single point with density of states (8 atoms, 96 k-points, 896-point k-mesh for the density of states): 35 s on 16 vCPUs (Intel Xeon)."]}}